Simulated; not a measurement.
{"formula": "MoPt2Zn", "space_group": "P4/mmm", "property": "magnetic ground state among collinear orders", "method": {"name": "r²SCAN", "program": "dft", "known_error": "On metals with no moment on V to Ni or in an f shell in our tests, it told rightly whether a magnet has a net moment or is an antiferromagnet in 4 of 7, gave moments to 7 of 18 that have no magnetic order, and made weak magnets' moments several times too large. Its competing phases and elements may have used any of our builds. Put on one zero, their energies agreed within 0.13 meV per atom in nine of ten, but about one magnetic run in fifty ended in another state."}, "notes": ["The moments are spins alone, and a site's is that within a sphere whose radius is about 0.4 of its atom's shortest bond.", "The values with spin–orbit coupling rest on a further run, with no atom moved and the spins started along c. All the others leave it out."], "caution": "Some of these results are doubtful; see the notes after them.", "values": {"magnetic_order": "antiferromagnetic", "kind_of_order_is_decided_in_this_method": false, "net_moment_μB_per_formula_unit": 0.0, "site_moments_μB": {"Mo": [0.49, -0.49]}, "with_spin_orbit": {"sizes_of_spin_moments_μB": {"Mo": 0.49}}, "without_it_on_the_same_k_points": {"sizes_of_spin_moments_μB": {"Mo": 0.5}}, "list_of_orders": [{"order": "the ground state's order (spins opposed in all of the Mo–Mo pairs at 2.77 Å and none at 7.66 Å)", "energy_meV_per_magnetic_atom": -5.0}, {"order": "spins opposed in all of the Mo–Mo pairs at 2.77 Å and all at 7.66 Å (0.3 μB on Mo)", "energy_meV_per_magnetic_atom": -1.2}, {"order": "no moments", "energy_meV_per_magnetic_atom": 0}]}, "structure": {"cell": {"a": 2.773, "c": 7.641}, "sites": [["Mo", "1a", 0, 0, 0], ["Pt", "2h", 0.5, 0.5, 0.2556], ["Zn", "1b", 0, 0, 0.5]], "relaxed_in": "r²SCAN", "starting_structure": "a calculated one from the Alexandria database"}, "ground_state": {"method": "r²SCAN", "program": "dft", "energy_above_hull_meV_per_atom": 24}, "notes_on_the_results": {"notes": ["By their coarse meshes of k-points, the list's energies can be several meV off.", "The magnetic order is undecided, since the lowest states are too close to rank with confidence. The values are for one of them. Spins are opposed in all of the Mo–Mo pairs at 2.77 Å and in none at 3.92 Å. The spins form alternating (110) layers, 2.0 Å apart. Only some starts reach its moments, and DFT often gives such a metal moments that the real one lacks, so this one's may not be real.", "This is the lowest state found from nine collinear starts. The list's distances and energies, per Mo, are from rougher runs with fewer k-points, on the structure relaxed from parallel spins. With the two compared states relaxed and with the full k-points, this state lies 3.5 meV per Mo below the state without moments."]}}